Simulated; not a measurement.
{"formula": "V2WP3", "space_group": "Pmc2_1", "property": "orbital make-up of the electronic states", "method": {"name": "r²SCAN, with Löwdin's projections of the states", "program": "our DFT code", "known_error": "In our tests on 61 crystals, our DFT code and VASP agreed within 0.05 eV on a centre and 1 point on a share nine times in ten, but another choice of orbitals often changes a share by 10 to 60% of itself, and typically moves a centre by 0.1 eV, or by 0.3 for an early metal's d and 0.7 for a metal's p."}, "notes": ["Our DFT code projects the states on free atoms' orbitals, made orthogonal by Löwdin's method, and our own script averages over energy, so counts and shares are approximate.", "A shell's centre is the mean energy of the middle 80% of its filled states, over all its element's atoms, and its marks are the means around their 10% and 90% points. Its count includes its share of the bonds, so a formally empty shell has one too.", "Energies are from the Fermi level, and states are counted down to −17 eV. A shell may have gaps between its marks, so its centre is a mean and needn't be a level. Weight in a distant band can pull a mark far out, and the centre too.", "Densities of states are of both spins, and are converged to about 5%, except beside narrow peaks and in dips. Those at the Fermi level are averaged over about 0.1 eV, so beside a steep edge they take in its tail.", "The rest of the states lies in shells that aren't named, such as most elements' outer s, or in no orbital, as between the atoms. Most metals' empty p shells aren't projected on, so their neighbours' counts and shares take in part of that weight.", "These states are calculated without spin–orbit coupling, which would split W 5d."], "caution": "The crystal's structure or ground state is in some doubt; see the notes after the results.", "structure": {"cell": {"a": 3.207, "b": 9.246, "c": 5.552}, "sites": [["V", "2a", 0, 0.22, 0], ["V", "2b", 0.5, 0.4621, 0.0105], ["W", "2a", 0, 0.1098, 0.5123], ["P", "2a", 0, 0.3831, 0.3152], ["P", "2b", 0.5, 0.0678, 0.1777], ["P", "2b", 0.5, 0.2906, 0.6927]], "relaxed_in": "r²SCAN", "starting_structure": "a calculated one from the Alexandria database"}, "values": {"filled_shells": {"V 3d": {"electrons_per_atom": 4.1, "centre_eV": -2.24, "lower_mark_eV": -6.1, "upper_mark_eV": -0.5}, "W 5d": {"electrons_per_atom": 5.2, "centre_eV": -3.68, "lower_mark_eV": -8.6, "upper_mark_eV": -0.9}, "P 3p": {"electrons_per_atom": 3.6, "centre_eV": -4.61, "lower_mark_eV": -7.4, "upper_mark_eV": -2.3}}, "states_at_the_fermi_level_per_eV_per_atom": 0.43, "mean_states_per_eV_per_atom_in_ranges_from_the_fermi_level": {"−1.5 to 0 eV": 0.55, "−0.3 to 0 eV": 0.43, "0 to 0.3 eV": 0.55, "0 to 1.5 eV": 0.65}, "shares_at_the_fermi_level_percent": {"V 3d": 62, "W 5d": 20, "P 3p": 11, "the rest": 7}, "states_at_the_fermi_level_per_eV_per_atom_of_its_element": {"V 3d": 0.81, "W 5d": 0.52, "P 3p": 0.094}}, "ground_state": {"method": "r²SCAN", "program": "our DFT code", "energy_above_hull_meV_per_atom": 97, "magnetic_order": "antiferromagnetic", "kind_of_order_is_decided_in_this_method": false}, "notes_on_the_results": {"notes": ["Within 1.5 eV of the Fermi level the density of states, per eV and atom and averaged over about 0.1 eV, is highest (0.93) at the upper end of that range. Within 1.5 eV of the Fermi level it is lowest (0.33) at −0.40 eV.", "The remaining notes are on the crystal's structure and ground state.", "The magnetic order is undecided, since the lowest states are too close to rank with confidence. DFT often gives a metal weak moments that the real one lacks, so this one's may not be real."]}, "run_times": {"this_property": ["Our DFT code, r²SCAN single point with density of states (24 atoms, 231 k-points, 960-point k-mesh for the density of states, spin-polarised): 6.7 min on 16 vCPUs (AMD EPYC)."]}}